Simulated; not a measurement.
{"formula": "Y2O2(O2)", "space_group": "C2/m", "property": "spin–orbit splittings at the band edges", "method": {"name": "r²SCAN with spin–orbit coupling", "program": "dft", "known_error": "In our tests on 11 semiconductors with no atom heavier than tellurium, r²SCAN's split-off energies were typically 5% under the measured ones (in Carrier and Wei, arXiv:cond-mat/0403409), while its gaps are usually too narrow, and its spin splittings have had only one test against measurement (Sakano et al., arXiv:1205.3005)."}, "notes": ["The bands, and so the gap, were made self-consistent with spin–orbit coupling, with no atom moved.", "The crystal has an inversion, which with time reversal keeps every level twofold, so no band's spins are split.", "Coordinates of k are in the reciprocal axes of the conventional cell.", "The remaining notes are on the crystal's structure and ground state.", "The gap in r²SCAN is typically 20 to 30% too narrow, by our tests."], "structure": {"cell": {"a": 6.699, "b": 3.751, "c": 6.188, "beta": 96.78}, "sites": [["Y", "4i", 0.1875, 0, 0.2294], ["O", "4i", 0.1476, 0, 0.8546], ["O", "4i", 0.4104, 0, 0.5589]], "relaxed_in": "r²SCAN", "starting_structure": "a calculated one from the Open Quantum Materials Database"}, "values": {"r²SCAN_gap_without_the_coupling_eV": 4.37, "r²SCAN_gap_with_the_coupling_eV": 4.37, "valence_top_at": "zone-boundary point k = (0.5, 0.5, −0.5)", "conduction_bottom_at": "zone-boundary point k = (0, 0, 0.5)", "valence_spin_splitting_meV": 0, "valence_spin_splitting_coefficient_α_eV_Å": 0, "conduction_spin_splitting_meV": 0, "conduction_spin_splitting_coefficient_α_eV_Å": 0}, "ground_state": {"method": "r²SCAN", "program": "dft", "energy_above_hull_meV_per_atom": 1, "magnetic_order": "none"}, "notes_on_the_results": {"notes": ["Without the coupling, neither edge is a threefold level that lies clear of the other bands, so no split-off energy is given."]}, "run_times": {"this_property": ["r²SCAN+SOC single point with band energies (6 atoms, 120 k-points, with a search for the band edges): 29 s on 16 vCPUs (AMD EPYC)."]}}